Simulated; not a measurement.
{"formula": "Sc6HfAl", "space_group": "P4/mmm", "property": "electric field gradients and quadrupole couplings", "method": {"name": "r²SCAN", "program": "dft", "known_error": "In our tests on 74 crystals, none a known magnet or with a U, 83 quadrupole couplings lay typically 10% from the measured ones, but small ones can be far off, and in four salts with nearly degenerate d orbitals Fe's Mössbauer splittings were mostly 1.6 to 3 times too large."}, "notes": ["The gradients are for atoms at rest. Vzz is the tensor's principal value of largest size. A coupling is the size of eQVzz/h, for the isotope's tabulated quadrupole moment Q (Stone, IAEA, INDC(NDS)-0833, 2021). A site's number counts its element's sites in the structure's order.", "Spin–orbit coupling is left out, which can move the gradients at and beside Hf. In our tests it moved some heavy elements' by next to nothing, and Bi's in Bi₂Se₃ by over half."], "caution": "Some of these results are doubtful; see the notes after them.", "values": {"sites": {"Sc1": {"Vzz_1e21_V_per_m2": -2.25, "asymmetry": 0.12, "isotope": "45Sc", "quadrupole_coupling_size_MHz": 12.0, "highest_NQR_line_MHz": 2.57}, "Sc2": {"Vzz_1e21_V_per_m2": 0.98, "asymmetry": 0.11, "isotope": "45Sc", "quadrupole_coupling_size_MHz": 5.21, "highest_NQR_line_MHz": 1.11}, "Hf": {"Vzz_1e21_V_per_m2": -1.75, "asymmetry": 0.95, "isotope": "177Hf", "quadrupole_coupling_size_MHz": 143, "highest_NQR_line_MHz": 27.6}, "Al": {"Vzz_1e21_V_per_m2": -1.07, "asymmetry": 0.15, "Vzz_axis": "along c", "isotope": "27Al", "quadrupole_coupling_size_MHz": 3.81, "highest_NQR_line_MHz": 1.14}}}, "structure": {"cell": {"a": 6.374, "c": 4.555}, "sites": [["Sc", "2e", 0, 0.5, 0.5], ["Sc", "4j", 0.247, 0.247, 0], ["Hf", "1b", 0, 0, 0.5], ["Al", "1d", 0.5, 0.5, 0.5]], "relaxed_in": "r²SCAN", "starting_structure": "a calculated one from the Alexandria database"}, "ground_state": {"method": "r²SCAN", "program": "dft", "energy_above_hull_meV_per_atom": 112, "magnetic_order": "antiferromagnetic", "kind_of_order_is_decided_in_this_method": false}, "notes_on_the_results": {"notes": ["By Löwdin's projections, Al's p orbital along the axis of Vzz holds 1.04 electrons, and the two across it 0.94 each on average. These counts move charge from anions to cations, so they compare only between sites with like neighbours, and to about 0.03 electron. In our tests an imbalance of under 0.2 electron followed the gradient poorly.", "At Sc1, Sc2 and Hf, a coarser mesh of k-points may change the gradient by up to a quarter, or by 0.04 × 10²¹ V/m² where it is small.", "The gradients are those of the magnetic state, whose order, uneven filling of the orbitals or slight distortion can give a site a gradient or an asymmetry that the structure's symmetry forbids. Where it makes a site's atoms differ, the largest is given. Vzz runs from −2.25 to −1.89 at Sc1. An NQR line leaves out the hyperfine field of that order, which would split it.", "Where the asymmetry is near 1, Vzz's sign and axis say little.", "The remaining notes are on the crystal's structure and ground state.", "The magnetic order is undecided, since the lowest states are too close to rank with confidence. DFT often gives a metal weak moments that the real one lacks, so this one's may not be real.", "In its magnetic order, a distortion strains the crystal by up to 0.3%, which is averaged out in the structure that is given."]}, "run_times": {"this_property": ["r²SCAN single point with electric field gradients, 2 runs (16 atoms, spin-polarised): 58 s (240 k-points) and 3.3 min (512 k-points) on 16 vCPUs (Intel Xeon).", "r²SCAN single point (16 atoms, 256 k-points, spin-polarised): 2.0 min on 16 vCPUs (Intel Xeon).", "Together these used 1.7 vCPU-hours."]}}